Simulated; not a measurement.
{"formula": "La4GeBi2", "space_group": "I-42d", "property": "electric field gradients and quadrupole couplings", "method": {"name": "r²SCAN+rVV10", "program": "dft", "known_error": "In our tests on 74 crystals, none a known magnet or with a U, 83 quadrupole couplings lay typically 10% from the measured ones, but small ones can be far off, and in four salts with nearly degenerate d orbitals Fe's Mössbauer splittings were mostly 1.6 to 3 times too large."}, "notes": ["The gradients are for atoms at rest. Vzz is the tensor's principal value of largest size. A coupling is the size of eQVzz/h, for the isotope's tabulated quadrupole moment Q (Stone, IAEA, INDC(NDS)-0833, 2021, and for Bi arXiv:2503.19488). The gradients are calculated with harder PAW data than usual, which can change the gradients at elements other than Bi by about a tenth.", "Spin–orbit coupling is left out, which can move the gradients at and beside Bi. In our tests it moved some heavy elements' by next to nothing, and Bi's in Bi₂Se₃ by over half.", "The gradients are those of the magnetic state, whose order, uneven filling of the orbitals or slight distortion can give a site a gradient or an asymmetry that the structure's symmetry forbids. Where it makes a site's atoms differ, the largest is given. An NQR line leaves out the hyperfine field of that order, which would split it."], "caution": "Some of these results are doubtful; see the notes after them.", "structure": {"cell": {"a": 9.618, "c": 9.842}, "sites": [["La", "16e", 0.0688, 0.1944, 0.2953], ["Ge", "4a", 0, 0, 0], ["Bi", "8d", 0.3871, 0.25, 0.125]], "relaxed_in": "r²SCAN+rVV10", "starting_structure": "a calculated one, made by putting other elements into a structure from the Materials Project or the Crystallography Open Database and relaxing it with the learned potential PET-OMat"}, "values": {"sites": {"La": {"Vzz_1e21_V_per_m2": 6.22, "asymmetry": 1.0, "isotope": "139La", "quadrupole_coupling_size_MHz": 31.0, "highest_NQR_line_MHz": 5.92}, "Ge": {"Vzz_1e21_V_per_m2": 6.39, "asymmetry": 0.0, "isotope": "73Ge", "quadrupole_coupling_size_MHz": 30.3, "highest_NQR_line_MHz": 5.05}, "Bi": {"Vzz_1e21_V_per_m2": -15.8, "asymmetry": 0.85, "Vzz_axis": "at 18° to its shortest bond (to La)", "isotope": "209Bi", "quadrupole_coupling_size_MHz": 161, "highest_NQR_line_MHz": 25.1}}}, "ground_state": {"method": "r²SCAN+rVV10", "program": "dft", "energy_above_hull_meV_per_atom": 20, "magnetic_order": "ferromagnetic"}, "notes_on_the_results": {"notes": ["By Löwdin's projections, Bi's p orbital along the axis of Vzz holds 1.28 electrons, and the two across it 1.25 each on average. These counts move charge from anions to cations, so they compare only between sites with like neighbours, and to about 0.03 electron. In our tests an imbalance of under 0.2 electron followed the gradient poorly.", "At La and Ge, a coarser mesh of k-points may change the gradient by up to a quarter, or by 0.04 × 10²¹ V/m² where it is small.", "Where the asymmetry is near 1, Vzz's sign and axis say little.", "The remaining notes are on the crystal's structure and ground state.", "DFT often gives a metal weak moments that the real one lacks, so this one's may not be real."]}, "run_times": {"this_property": ["r²SCAN+rVV10 single point with electric field gradients, 2 runs (14 atoms, spin-polarised, 800 eV cutoff): 2.5 min (192 k-points) and 5.4 min (8×8×8 k-mesh) on 16 vCPUs (AMD EPYC).", "r²SCAN+rVV10 single point (14 atoms, 192 k-points, spin-polarised): 99 s on 16 vCPUs (AMD EPYC).", "Together these used 2.6 vCPU-hours."]}}